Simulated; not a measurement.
{"fragment": "CH3CH2I", "formula": "C2H5I", "covered_by": "PF3*, 3 in the cell, or 2.9 a nm²", "face": "Ru(0001)", "about": "Part of a network of reactions for the thermal atomic layer deposition of Ru on itself. The slab was cut from the crystal at rev-vdW-DF2's lattice (a = 2.711, c = 4.276 Å), and is 6.4 Å thick, with its lowest 50% of atoms held. In rev-vdW-DF2's tests of this slab with Cl, CO and an adatom, a finer k-mesh than the energies' moved an energy of adsorption by up to 0.01 eV (0.5%), a wider cell (where the site was the same) by 0.01 eV (0.6%), and more held layers by 0.07 eV (3.3%), where the percentages are of those energies' mean size.", "method": "Plane-wave PAW DFT in our DFT code. rev-vdW-DF2 made the structures and vibrations, from starts that learned potentials proposed, and r²SCAN+rVV10, optB88-vdW and RPBE are single points on those structures. optB88-vdW is close kin to rev-vdW-DF2, so their agreement shows little. RPBE has no dispersion, so it binds large fragments too weakly, to the slab and to each other. A star marks what is adsorbed. Energies are electronic, with no zero-point energy unless they say so. PET-MAD ran with D3 dispersion. The slab is Ru64, with its lowest 32 atoms held, in a cell of 1.02 nm² by 25 Å, with a dipole correction. Its k-mesh is 2×2 shifted for structures and 3×3 shifted for energies, which are extrapolated from a Gaussian smearing of 0.2 eV. Each energy had a search for lower electronic states. rev-vdW-DF2's also tested for a magnet, and the other methods have spin only where it found one. In a bond or a structure the slab's atoms are marked (s) and the layer's (l), and z is from the slab's highest atom under the layer alone. Atoms count as bonded within 1.22 times the sum of their covalent radii plus 0.1 Å, and hollows of different stacking aren't told apart. Wavenumbers are with the slab held still, so by the reduced mass the stretch of a bond to one of its atoms is too low, by up to about half where that atom is much the lighter. The layer is held still too, so the stretch of a heavy atom's bond to one of its light atoms can be several times too low. The layer's copies are spectators, and whatever the equation names is added to them. Every structure has that same count, which stay whole on the slab but are arranged anew, and its energy is taken against the layer alone, as its own search arranged it, which needn't be the lowest way. What is added can squeeze the spectators into the rest of a small cell, which can cost more than on a wide face at this coverage. Only a metal atom that is added, bare or in a complex, may bond to spectators, and not if one of its ligands is their like. Any other bond to one counts as another species, and so as another step. Whether such a layer would form, or last at a process's temperature, isn't tested here.", "the_layer_alone_in_rev-vdW-DF2": {"copies_by_their_bonds": {"P to 1 Ru": 3}}, "known_errors": ["Against 9 binding energies of H, O and small molecules on Ru, Rh and Ir, derived from measurements, the mean absolute error was 0.33 eV (29% of the mean size) in rev-vdW-DF2, 0.49 (43%) in r²SCAN+rVV10, 0.33 (29%) in optB88-vdW and 0.29 (25%) in RPBE. In rev-vdW-DF2, all of them were too strong. RPBE's error is mostly that of NH₃ and two alkanes, which it binds too weakly or not at all. In rev-vdW-DF2, 7 differences between them of over 0.2 eV (0.61 on average) were 25% off, and 100% had the right sign. So rev-vdW-DF2 missed our pass mark (0.2 eV and 25%, with differences under 50% off and 85% right in sign). Trends between faces are barely tested. No measured case had a halogen, a precursor or a large ligand, or was on Mo or a compound.", "That check is of clean faces. Among spectators only two values were checked, water's binding among O on Ru and CO's barrier to burning among O on Rh (with 0.44 of a layer, against the measured 0.5), and the mean absolute error was 0.18 eV (20% of the mean size) in rev-vdW-DF2, 0.33 (37%) in r²SCAN+rVV10, 0.18 (21%) in optB88-vdW and 0.27 (30%) in RPBE. These are too few for a pass.", "A lower arrangement may exist. A fragment that is no step's reactant has seldom had such a start.", "Of 161 random states and tops on covered faces, a search twice as long from another seed found one lower by over 0.1 eV for 29 (18%), by 1.12 eV at most, and only a higher one for 25. It found one for 1 of the 2 that had none.", "In 14 random cases with no spin in the narrower cells, VASP's r²SCAN+rVV10 gave the saddles' heights over their two ends within 0.008 eV of this program's on average (1.0% of their mean size), and 0.04 eV at worst."], "search": "The learned potential PET-MAD relaxed 72 starts, and then 32 changes to the lowest. Some were set aside, as a spectator broke up (9 starts). Another learned potential relaxed the lowest again. DFT relaxed 5 of the proposed structures.", "reaction": "CH3CH2I(g) → CH3CH2I*", "its_energy_eV": {"covered": {"rev-vdW-DF2": -1.56, "r²SCAN+rVV10": -1.72, "optB88-vdW": -1.59, "RPBE": -0.36, "range": "1.36 eV, 104% of their mean size (0.16 eV without RPBE)", "signs": "agree"}, "clean": {"rev-vdW-DF2": -1.43, "r²SCAN+rVV10": -1.64, "optB88-vdW": -1.4, "RPBE": -0.44}}, "rise_from_the_clean_face_eV": {"rev-vdW-DF2": -0.13, "r²SCAN+rVV10": -0.08, "optB88-vdW": -0.19, "RPBE": 0.09, "range": "0.28 eV, 229% of their mean size (0.11 eV without RPBE)", "signs": "differ, but only by RPBE's"}, "in_rev-vdW-DF2": {"bonded": "I to 3 Ru", "bonded_on_the_clean_face": "I to 3 Ru", "bonds_to_the_slab_Å": {"I8–Ru(s)": [2.7, 2.74, 3.17]}, "own_bonds_Å": {"C1–H2": 1.1, "C1–H3": 1.1, "C1–H4": 1.1, "C1–C5": 1.5, "C5–H6": 1.1, "C5–H7": 1.1, "C5–I8": 2.26}, "bader_charge_e": 0.25, "bader_charges_e": {"C1": 0.03, "H2": 0.03, "H3": 0.04, "H4": 0.01, "C5": -0.13, "H6": 0.06, "H7": 0.04, "I8": 0.17}, "work_function_eV": {"the_layer_alone": 5.68, "with_it": 4.82}, "wavenumbers_cm-1": "41 50 63 71 110 119 223 267 389 715 901 920 1028 1130 1191 1356 1389 1423 1433 2925 2930 2986 3011 3046", "to_the_nearest_spectators_Å": ["H7–P(l) 3.10", "I8–F(l) 3.51", "I8–P(l) 4.20"], "structure_Å": "C1 0.00 0.00 3.94; H2 0.49 0.61 3.16; H3 -0.75 0.64 4.44; H4 0.75 -0.29 4.69; C5 -0.70 -1.19 3.35; H6 -1.16 -1.89 4.07; H7 -1.40 -0.95 2.54; I8 0.80 -2.48 2.26; Ru(s) 2.59 -3.57 -0.12; Ru(s) 1.22 -1.21 -0.09; Ru(s) -0.14 -3.56 -0.08; P(l) -4.47 -1.23 2.19; F(l) 3.47 -4.62 3.02; P(l) -1.49 -6.00 2.19"}, "run_times": ["a search for a fragment's layers with the learned potential PET-MAD (96 atoms): 1,696 s on 16 vCPUs (AMD EPYC).", "anneals by molecular dynamics, and relaxations with a learned potential, and not DFT (76 atoms): 89 s on one shared H100.", "relaxations with a learned potential, and not DFT, 2 runs (76 to 84 atoms): 1 to 2 s each on one shared H100.", "rev-vdW-DF2 relaxation of a slab in our DFT code, 9 runs (76 to 84 atoms): 71 to 862 s each on 16 vCPUs (AMD EPYC, Intel Xeon).", "rev-vdW-DF2 single point on a slab in our DFT code, with a search for lower electronic states, 5 runs (76 to 84 atoms): 37 to 697 s each on 16 vCPUs (AMD EPYC, Intel Xeon).", "a search for a fragment's poses with the learned potential PET-MAD (72 atoms): 176 s on 16 vCPUs (AMD EPYC).", "a search for a fragment's poses among spectators with the learned potential PET-MAD (84 atoms): 453 s on 16 vCPUs (Intel Xeon).", "r²SCAN+rVV10 single point on a slab in our DFT code, with a search for lower electronic states, 2 runs (76 to 84 atoms): 176 to 546 s each on 16 vCPUs (AMD EPYC, Intel Xeon).", "optB88-vdW single point on a slab in our DFT code, with a search for lower electronic states, 2 runs (76 to 84 atoms): 54 to 106 s each on 16 vCPUs (AMD EPYC, Intel Xeon).", "RPBE single point on a slab in our DFT code, with a search for lower electronic states, 2 runs (76 to 84 atoms): 43 to 147 s each on 16 vCPUs (AMD EPYC, Intel Xeon).", "rev-vdW-DF2 force constants of an adsorbate by finite differences in our DFT code, 2 runs (84 atoms): 542 to 768 s each on 16 vCPUs (AMD EPYC, Intel Xeon)."]}